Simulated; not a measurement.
{"formula": "TiBr3", "space_group": "P6_3/mcm", "property": "Bader charges", "method": {"name": "r²SCAN+U+rVV10 (U = 1.4 eV on Ti), with Bader's analysis of the density", "program": "our DFT code", "known_error": "In our tests on over 100 crystals, our DFT code's and VASP's mean charges of an element differed by 0.01 e in the median, and by about 0.3 e at most, in perchlorates, where our DFT code's match a calculation with all the electrons."}, "notes": ["A Bader charge is not an oxidation state: in a salt it's usually smaller, and in an alloy it also counts how the atoms share the space.", "Our own script averages the atoms' charges, and gives any maximum of the density on a bond between two like atoms of a non-metal or metalloid to those atoms.", "The remaining notes are on the crystal's structure and ground state.", "In our tests on five chlorides and bromides, the gap in r²SCAN with a U was up to 1.5 eV too narrow.", "r²SCAN+U+rVV10 can choose the wrong magnetic order, or give one to a crystal that really has none.", "A U can give moments to a compound with one d electron that really has none, as it does the metal SrVO₃, and VO₂, whose ions really pair."], "caution": "The crystal's structure or ground state is in some doubt; see the notes after the results.", "structure": {"cell": {"a": 6.584, "c": 6.174}, "sites": [["Ti", "2b", 0, 0, 0], ["Br", "6g", 0.315, 0, 0.25]], "relaxed_in": "r²SCAN+U+rVV10 (U = 1.4 eV on Ti)", "starting_structure": "a calculated one from the Materials Cloud three-dimensional crystals database, as copied in the data set Massive Atomic Diversity"}, "values": {"mean_charges_e": {"Ti": 1.77, "Br": -0.59}, "mean_basin_volumes_Å3": {"Ti": 9.9, "Br": 35.2}}, "ground_state": {"method": "r²SCAN+U+rVV10", "program": "our DFT code", "energy_above_hull_meV_per_atom": 20, "magnetic_order": "antiferromagnetic"}, "notes_on_the_results": {"notes": ["The remaining notes are on the crystal's structure and ground state.", "The crystal lies 20 meV per atom above another structure of this formula, a measured one (COD 1535702) in space group P-1."]}, "run_times": {"this_property": ["Our DFT code, r²SCAN+U+rVV10 single point with Bader charges (16 atoms, 90 k-points, spin-polarised): 23 s on 16 vCPUs (AMD EPYC)."]}}